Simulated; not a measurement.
{"formula": "Ag2NiRhF8", "space_group": "P2/m", "property": "lattice thermal conductivity", "of": {"temperature_K": 300}, "method": {"name": "the phonons' Boltzmann equation with three-phonon, four-phonon and isotope scattering but none by electrons or spins, and wave-like tunnelling between branches, on forces from r²SCAN+U", "program": "The DFT code, phono3py 4.13 and FourPhonon 1.3, with our own scripts for the force constants", "known_error": "In our test on six metals, against the lattice's part in published calculations that have the electrons' scattering, three came within 15% and three were about 2 to 4 times too high, and four carbides and nitrides that we checked for their high values were 4 to 9 times too high."}, "notes": ["The crystal is taken as perfectly ordered, and any mixing of its elements on one kind of site, as in a solid solution, would usually lower the conductivity, and greatly if their masses differ widely.", "The conductivity is a mean over directions, for the perfect lattice as it is at 0 K, whether or not that survives to this temperature.", "The force constants were fitted to the forces in 118 randomly displaced supercells, without the long-range forces of Born charges, which need a gap.", "The forces are those of the ferromagnetic state that was calculated, at 0 K. Heat that the spins carry is left out, and so is their scattering of phonons. That scattering would lower the lattice's part, above all where the spins are disordered.", "The strongest bonds set the cubic forces' share, which says little of a loosely held atom.", "The carriers' medians are weighted by the heat that each mode carries, and that of the free path needn't be the product of the other two. These medians follow whichever modes still carry the heat, so more scattering can raise them.", "The carriers' speed along a direction is only its part that way, and the figures that name no direction are of the mean.", "Branches are counted from the lowest at each wavevector.", "The phonons' mesh has 891 wavevectors, and a listed mode's share of the heat is that of all its equivalent wavevectors together. The modes nearest Γ also stand for the longer waves that the mesh misses, so their shares, and those of the lowest frequencies, depend on the mesh. The four-phonon rates are sampled at random, so the lifetime and share of a mode that is scattered mostly that way can be far off.", "Tunnelling between branches is in the conductivity, and is left out of the shares of the heat and of the medians.", "An element's sites are numbered in the order in which the structure lists them.", "The heat capacity and the diffusivity too are the vibrations' alone.", "The supercells' electrons are smeared by 0.2 eV, which weakens any anomaly that comes from the Fermi surface.", "Wavevectors q are in the reciprocal axes of the conventional cell.", "The remaining notes are on the crystal's structure and ground state.", "r²SCAN+U can choose the wrong magnetic order, or give one to a crystal that really has none."], "caution": "Some of these results are doubtful; see the notes after them.", "structure": {"cell": {"a": 5.046, "b": 6.337, "c": 5.2, "beta": 93.19}, "sites": [["Ag", "2i", 0, 0.2412, 0], ["Ni", "1g", 0.5, 0, 0.5], ["Rh", "1h", 0.5, 0.5, 0.5], ["F", "2m", 0.2605, 0, 0.1993], ["F", "2n", 0.25, 0.5, 0.1967], ["F", "4o", 0.3049, 0.2586, 0.6419]], "relaxed_in": "r²SCAN+U (U = 2.4 eV on Ni)", "starting_structure": "a calculated one from the Alexandria database"}, "values": {"conductivity_W_per_m_K": 1.7, "conductivity_by_axis_W_per_m_K": {"a": 1.1, "b": 2.5, "c": 1.4}, "principal_conductivities_W_per_m_K": [0.91, 1.7, 2.5], "isotopically_pure_conductivity_W_per_m_K": 1.7, "conductivity_in_100_nm_grains_W_per_m_K": 1.6, "conductivity_by_axis_within_one_100_nm_grain_W_per_m_K": {"a": 1.1, "b": 2.4, "c": 1.3}, "frequency_below_which_heat_is_carried_in_100_nm_grains_cm-1": {"50%": 52, "90%": 236}, "percent_of_heat_by_the_lowest_three_branches_in_100_nm_grains": 57, "lattice_thermal_diffusivity_mm2_per_s": 0.66, "isochoric_heat_capacity_MJ_per_m3_K": 2.59, "heat_carriers": {"median_free_path_nm": 3.6, "median_speed_km_per_s": 2.1, "median_lifetime_ps": 1.7, "percent_of_heat_capacity_that_carries_half_the_heat": 3.4}, "heat_carriers_along_the_best_direction": {"median_speed_km_per_s": 1.8, "median_lifetime_ps": 1.3, "percent_of_heat_capacity_that_carries_half_the_heat": 3.3}, "heat_carriers_along_the_worst_direction": {"median_speed_km_per_s": 2.1, "median_lifetime_ps": 3.0, "percent_of_heat_capacity_that_carries_half_the_heat": 0.41}, "frequency_below_which_heat_is_carried_cm-1": {"50%": 48, "90%": 231}, "percent_of_heat_by_frequency_cm-1": {"0 to 50": 52, "50 to 100": 23, "100 to 150": 9, "150 to 200": 3, "200 to 250": 6, "250 to 300": 4, "over 300": 3}, "percent_of_heat_by_branch": {"1": 30, "2": 22, "3": 8, "4": 5, "5": 3, "6": 2, "7 to 36": 29}, "modes_that_carry_the_most_heat": [{"branch": 1, "at": "q = (1/11, 0, 0)", "equivalent_wavevectors": 2, "frequency_cm-1": 9, "speed_km_per_s": 2.1, "lifetime_ps": 55, "percent_of_heat": 1.9}, {"branch": 1, "at": "q = (0, 0, 1/9)", "equivalent_wavevectors": 2, "frequency_cm-1": 13, "speed_km_per_s": 2.2, "lifetime_ps": 38, "percent_of_heat": 1.8}, {"branch": 2, "at": "q = (0, 1/9, 0)", "equivalent_wavevectors": 2, "frequency_cm-1": 13, "speed_km_per_s": 2.2, "lifetime_ps": 37, "percent_of_heat": 1.4}, {"branch": 1, "at": "q = (1/11, 1/9, 0)", "equivalent_wavevectors": 4, "frequency_cm-1": 14, "speed_km_per_s": 2.8, "lifetime_ps": 12, "percent_of_heat": 1.3}, {"branch": 2, "at": "q = (1/11, 0, 0)", "equivalent_wavevectors": 2, "frequency_cm-1": 14, "speed_km_per_s": 3.4, "lifetime_ps": 14, "percent_of_heat": 1.2}, {"branch": 1, "at": "q = (1/11, 1/9, −1/9)", "equivalent_wavevectors": 4, "frequency_cm-1": 14, "speed_km_per_s": 2.0, "lifetime_ps": 18, "percent_of_heat": 0.9}, {"branch": 2, "at": "q = (1/11, 1/9, −1/9)", "equivalent_wavevectors": 4, "frequency_cm-1": 25, "speed_km_per_s": 3.1, "lifetime_ps": 6.4, "percent_of_heat": 0.8}, {"branch": 2, "at": "q = (0, 1/9, 1/9)", "equivalent_wavevectors": 4, "frequency_cm-1": 19, "speed_km_per_s": 2.6, "lifetime_ps": 7.9, "percent_of_heat": 0.8}], "heat_capacity_weighted_anharmonic_linewidth_percent_of_frequency": 7.5, "cubic_forces_at_classical_thermal_displacements_percent_of_harmonic": 21, "four_phonon_percent_of_heat_carrying_phonons_scattering": 22, "tunnelling_percent_of_conductivity": 26}, "ground_state": {"method": "r²SCAN+U", "program": "dft", "energy_above_hull_meV_per_atom": 40, "magnetic_order": "ferromagnetic", "kind_of_order_is_decided_in_this_method": false}, "notes_on_the_results": {"notes": ["The direction of the lowest principal value lies 33° from a.", "In r²SCAN+U the crystal has no gap, or one of under 0.1 eV. Heat that electrons carry, which is most of a good metal's, is left out, and so is their scattering of phonons. In our test, InAs, InSb and black phosphorus, whose calculated gaps are under 0.1 eV, came within 13% of their measured conductivities. Cu, TiC and θ-TaN came within 15% of the lattice's part in published calculations that have that scattering, but W was 4 times as high. Al was about 2 to 3.5 times as high as published even without it. TiN, HfN, TaC and NbC, which were checked for their high values, were 4 to 9 times as high as published lattice parts.", "The conductivity would be 27% higher without four-phonon scattering, and 3% lower in the relaxation-time approximation.", "Our own correction for the longest sound waves, which phono3py's mesh samples poorly, gives 5% of the conductivity.", "The grains' walls are taken to scatter every phonon. The conductivity in grains includes 0.45 W/(m K) of tunnelling, which was calculated again with the walls' scattering added to the modes' widths. The values by axis within one grain include tunnelling.", "Tunnelling isn't calculated again for the mean values without four-phonon scattering and with one isotope of each element, but is held at 0.45 W/(m K).", "By the fitted force constants, the lowest optical mode at Γ is 58 cm⁻¹, with 100% of its kinetic energy on F (38% on F3 and 32% on F2); and the lowest mode of the waves that double the cell, at q = (1/2, 0, 1/2), is 19 cm⁻¹, moving the atoms mostly along b, with 45% of its kinetic energy on Ag, 27% on F (13% on F3), 18% on Rh and 11% on Ni. Under 40 cm⁻¹ the fit can be off by tens of cm⁻¹, and can hide a weak instability. A mode can be low because its atoms are heavy, so these shares needn't show which atom is held most loosely.", "At 300 K its phonons are strongly damped. Heat then also shifts their frequencies, which is left out, and can change the value by a third or more.", "A separate calculation of its harmonic spectrum, by frozen waves, found no imaginary mode at its own wavevectors.", "The remaining notes are on the crystal's structure and ground state.", "The magnetic order is undecided, since the lowest states are too close to rank with confidence.", "The crystal comes out as a metal with its U, which suits insulators: a U favours moments, and an order of charges or orbitals that would open a gap can be missed."]}, "run_times": {"this_property": ["Drawing of randomly displaced supercells: 2 s on 4 vCPUs (AMD EPYC).", "r²SCAN+U single point, 122 runs (spin-polarised): from 28 s (36 atoms, 36 k-points) to 4.7 min (60 atoms, 60 k-points) on 16 vCPUs (AMD EPYC), summing to 2.7 h.", "phono3py and FourPhonon, phonon Boltzmann transport with three-phonon scattering and randomly sampled four-phonon processes, after a fit of force constants to given forces (12 atoms, 891 three-phonon q-points): 7.3 min on 16 vCPUs (Intel Xeon).", "Together these used 45 vCPU-hours."]}}